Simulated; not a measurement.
{"formula": "Cu4CdZnSn2S8", "space_group": "P-42m", "property": "self-trapping of a carrier as a small polaron", "of": {"carrier": "electron"}, "method": {"name": "r²SCAN supercell at one k-point, searched from several distortions in PBEsol, with the carrier's self-interaction avoided by taking its energy from an orbital of the distorted, neutral cell and its forces from a run with a twentieth of it, and corrected for the cell's size", "program": "VASP 6.6.1, with our DFT code for the permittivities, and pydefect 0.10.1 for the correction", "known_error": "In 34 cases in oxides and halides, of which only three were free holes, it agreed with measurement on whether a carrier traps itself."}, "notes": ["A starting distortion around a single atom was calculated for Sn and Cu, and for no other element.", "Only a few of the crystal's bonds and sites were distorted, so a trap elsewhere isn't ruled out.", "The values leave out spin–orbit coupling.", "The remaining notes are on the crystal's structure and ground state.", "r²SCAN puts Cu's and Ag's filled d levels too high, so such a compound's gap is typically 0.6 to 1.1 eV too narrow, and can close."], "structure": {"cell": {"a": 5.488, "c": 10.894}, "sites": [["Cu", "4m", 0, 0.5, 0.256], ["Cd", "1a", 0, 0, 0], ["Zn", "1b", 0.5, 0.5, 0.5], ["Sn", "1c", 0, 0, 0.5], ["Sn", "1d", 0.5, 0.5, 0], ["S", "4n", 0.2569, 0.2569, 0.142], ["S", "4n", 0.2558, 0.2558, 0.6303]], "relaxed_in": "r²SCAN", "starting_structure": "a calculated one from the Materials Project"}, "values": {"trapping_energy_eV": 0.0}, "ground_state": {"method": "r²SCAN", "program": "our DFT code", "energy_above_hull_meV_per_atom": 10, "magnetic_order": "none"}, "notes_on_the_results": {"notes": ["The supercell has 64 atoms, and its images lie 11.0 Å apart. In that cell, at one mean-value k-point, away from Γ, VASP relaxed three starting distortions with PBEsol, in which none bound the electron, and then the likeliest of them with r²SCAN. In r²SCAN, at that k-point, the undistorted cell's lowest empty orbital is 55% on S, 23% on Sn and 16% on Cu, counting only what lies within spheres about the atoms, which would miss much of it if it is s-like.", "No self-trapped electron was found. Held on and around one Sn (one with 4 S neighbours), it costs 0.60 eV more than a free electron at the conduction-band bottom, and is on the verge of spreading out. So the trapping energy is given as 0. A large polaron, wider than the cell, isn't ruled out."]}, "run_times": {"this_property": ["Our DFT code, r²SCAN single point (16 atoms, 36 k-points): 11 s on 4 vCPUs (Intel Xeon).", "Our DFT code, r²SCAN DFPT permittivity and Born charges with their ground state (16 atoms, 32 k-points): 3.0 min on 16 vCPUs (Intel Xeon).", "Our DFT code, r²SCAN DFPT Γ-point phonons with their ground state (16 atoms, 32 k-points): 17 min on 16 vCPUs (Intel Xeon).", "pydefect, finite-size charge corrections, 2 runs: 4 to 6 s each on 4 vCPUs (AMD EPYC)."]}}